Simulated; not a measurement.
{"step": "CH3CH(CH3)NCHCNC(CH3)CH3* → CH3CH(CH2)NCHCNC(CH3)CH3* + H*", "face": "CoSi₂(110)", "about": "Part of a network of reactions for the thermal atomic layer deposition of CoSi2 on itself. The slab was cut from the crystal at rev-vdW-DF2's lattice (a = 5.349 Å), and is 7.6 Å thick, with its lowest 60% of atoms held and Co and Si outermost. In rev-vdW-DF2 its surface energy is 16% above that of the lowest face that was tried, (111), at chemical potentials midway between those of the film's equilibria with its two neighbouring solids. In rev-vdW-DF2's tests of this slab with Cl, CO and an adatom, a finer k-mesh than the energies' moved an energy of adsorption by up to 0.03 eV (1.8%), a wider cell (where the site was the same) by 0.02 eV (1.3%), and more held layers by 0.03 eV (1.8%), where the percentages are of those energies' mean size.", "method": "Plane-wave PAW DFT in our DFT code. rev-vdW-DF2 made the structures and vibrations, from starts that learned potentials proposed, and r²SCAN+rVV10, optB88-vdW and RPBE are single points on those structures. optB88-vdW is close kin to rev-vdW-DF2, so their agreement shows little, and RPBE has no dispersion, so it binds large fragments too weakly. A star marks what is adsorbed. Each fragment is alone in its cell on a clean face, where a film that grows is crowded and rough. Energies are electronic, with no zero-point energy unless they say so. The slab is Co40Si80, with its lowest 72 atoms held, in a cell of 1.62 nm² by 25 Å, with a dipole correction. Its k-mesh is 2×2 shifted for structures and 2×2 shifted for energies, which are extrapolated from a Gaussian smearing of 0.2 eV. Each energy had a search for lower electronic states. rev-vdW-DF2's also tested for a magnet, and the other methods have spin only where it found one. Wavenumbers are with the slab held still, so by the reduced mass the stretch of a bond to one of its atoms is too low, by up to about half where that atom is much the lighter. Reactants and products are each at their lowest found, and apart, from runs that aren't among those timed here. Atoms count as bonded within 1.22 times the sum of their covalent radii plus 0.1 Å, and hollows of different stacking aren't told apart.", "search": "The learned potential PET-MAD began 18 scans and 40 guesses with the bonds half made, and refined the lowest, which it also tried at 24 other places. Another learned potential climbed from 32 copies of the lowest tops. DFT tried 3 of the lowest paths, and a lower one may exist. Moves between sites and conformers are taken to be faster than the step. One calculator jumped between all these structures, which is the likely cause of any warning on its trajectory's energy.", "known_errors": ["Against 15 barriers of small molecules on Ru, Rh, Ir and NiAl, derived from measurements (three are those of functionals that match molecular beams, one of them RPBE), the mean absolute error was 0.41 eV (46% of the mean size) in rev-vdW-DF2, 0.50 (55%) in r²SCAN+rVV10, 0.35 (39%) in optB88-vdW and 0.16 (18%) in RPBE. On average rev-vdW-DF2 put the 7 from the gas 0.56 eV (77%) too low, the 5 splittings on the surface 0.29 eV (31%) too low and the 3 recombinations 0.28 eV (22%) too high. In rev-vdW-DF2, 29 differences between them of over 0.2 eV (0.87 on average) were 58% off, and 86% had the right sign. So rev-vdW-DF2 missed our pass mark (0.2 eV and 25%, with differences under 50% off and 85% right in sign). RPBE met it. Trends between faces are barely tested. No measured case had a halogen, a precursor or a large ligand, or was on Mo or a silicide.", "A random 162 steps were searched again on PET-MAD alone, about three times as hard and from another seed. In rev-vdW-DF2 its top was over 0.1 eV lower (about 14% of a typical barrier) in 24, and that much higher in 11. Only 10 of the lower ones were converged saddles that lead to the products, and those were at most 0.5 eV lower.", "As a test of the program alone, VASP made r²SCAN+rVV10 single points on the same structures for 1099 steps of smaller fragments without spin. Its barriers differed from our DFT code's by a mean 0.004 eV (0.6% of their mean size), and by at most 0.03."], "outcome": "The top is a saddle that was converged on DFT's forces, with a negative curvature along its mode. DFT relaxations from its two sides gave the structures before and after it. Those could stop at 0.05 eV/Å, so either may be a shelf and no true minimum.", "top_above_the_reactants_eV": {"rev-vdW-DF2": 0.9, "r²SCAN+rVV10": 0.83, "optB88-vdW": 1.02, "RPBE": 1.06, "range": "0.23 eV, 24% of their mean size (0.19 eV without RPBE)"}, "reaction_energy_eV": {"rev-vdW-DF2": 0.2, "r²SCAN+rVV10": 0.03, "optB88-vdW": 0.23, "RPBE": 0.1, "range": "0.20 eV, 143% of their mean size (0.20 eV without RPBE)", "signs": "too near zero to tell"}, "rates": {"about": "By transition-state theory, at kT/h over the highest in free energy of the top and the two sides, with no tunnelling, diffusion or count of equivalent paths. Where two fragments meet, a constant is per site, and is to be multiplied by both coverages. The adsorbate's atoms vibrate harmonically on a rigid slab, with imaginary modes and those under 50 cm⁻¹ raised to that, which understates the entropy of what is loosely bound.", "°C": [200, 300, 400], "forward": {"rev-vdW-DF2_zero_point_change_to_the_top_eV": -0.13, "rev-vdW-DF2_prefactor_over_the_top_at_300_°C_per_s": "1.2e+12", "log10_rate_constant_per_s": {"rev-vdW-DF2": [3.9, 5.3, 6.4], "r²SCAN+rVV10": [4.6, 6.0, 6.9], "optB88-vdW": [2.6, 4.3, 5.4], "RPBE": [2.1, 3.9, 5.1], "range": [2.5, 2.1, 1.8], "range_without_RPBE": [2.0, 1.7, 1.5]}}, "backward": {"rev-vdW-DF2_zero_point_change_to_the_top_eV": 0.0, "rev-vdW-DF2_prefactor_over_the_top_at_300_°C_per_s": "4.2e+11", "log10_rate_constant_per_s": {"rev-vdW-DF2": [4.2, 5.5, 6.4], "r²SCAN+rVV10": [3.1, 4.6, 5.7], "optB88-vdW": [3.2, 4.6, 5.7], "RPBE": [1.3, 3.1, 4.4], "range": [2.9, 2.4, 2.0], "range_without_RPBE": [1.1, 0.9, 0.7]}}}, "in_rev-vdW-DF2": {"apart": {"CH3CH(CH3)NCHCNC(CH3)CH3*": "C to 1 Si; N to 1 Si (×2); C to 1 Co and 1 Si", "CH3CH(CH2)NCHCNC(CH3)CH3*": "C to 1 Si (×2); N to 1 Co and 1 Si; N to 1 Co", "H*": "H to 1 Co and 1 Si"}, "along_the_path": {"before": {"eV_against_the_top_on_the_structures_mesh": -0.91, "parting_C21–H23_Å": 1.1, "bonded": "C to 1 Si; N to 1 Si (×2); C to 1 Co and 1 Si"}, "top": {"eV_against_the_top_on_the_structures_mesh": 0.0, "parting_C21–H23_Å": 1.53, "bonded": "C to 1 Si; N to 1 Si (×2); C to 1 Co and 1 Si; C to 1 Co; H to 1 Co"}, "after": {"eV_against_the_top_on_the_structures_mesh": -0.35, "parting_C21–H23_Å": 2.32, "bonded": "C to 1 Si; N to 1 Si (×2); C to 1 Co and 1 Si; C to 1 Co; H to 1 Co and 1 Si"}}, "at_the_top": {"bonds_to_the_slab_Å": {"C5–Si(s)": [2.02], "N10–Si(s)": [1.81], "C11–Co(s)": [1.94], "C11–Si(s)": [2.36], "N14–Si(s)": [1.86], "C21–Co(s)": [2.18], "H23–Co(s)": [1.53]}, "own_bonds_Å": {"C1–C5": 1.53, "C5–C6": 1.52, "C5–N10": 1.47, "N10–C11": 1.35, "C11–C12": 1.43, "C12–N14": 1.32, "N14–C15": 1.47, "C15–C17": 1.52, "C15–C21": 1.54}, "bader_charge_e": -1.9, "bader_charges_e": {"C1": 0.02, "C5": -0.18, "C6": 0.01, "N10": -1.41, "C11": 0.25, "C12": 0.53, "N14": -1.41, "C15": 0.35, "C17": 0.02, "C21": -0.16}, "work_function_eV": {"clean": 5.1, "with_it": 4.19}, "d_band_centre_of_the_bonded_atoms_when_clean_eV": -1.15, "largest_move_of_a_slab_atom_Å": 0.23, "wavenumbers_cm-1": "869i 70 97 141 154 168 187 221 233 257 265 271 277 308 321 344 365 410 425 434 491 522 553 580 618 701 798 808 820 845 913 920 934 975 1019 1066 1073 1079 1103 1143 1173 1180 1186 1247 1279 1321 1339 1354 1357 1382 1393 1408 1418 1433 1438 1441 1445 1465 1895 2902 2907 2908 2918 2938 2965 2973 2975 2997 3000 3004 3023 3065", "structure_Å": "C1 0.00 0.00 2.47; H2 0.45 -0.23 3.45; H3 0.08 -0.90 1.84; H4 -1.07 0.22 2.61; C5 0.72 1.19 1.84; C6 0.66 2.39 2.78; H7 1.10 2.14 3.76; H8 -0.39 2.66 2.94; H9 1.17 3.28 2.37; N10 2.06 0.76 1.44; C11 3.25 1.41 1.43; C12 3.60 2.48 2.31; H13 3.37 2.47 3.37; N14 4.25 3.49 1.76; C15 5.05 4.47 2.49; H16 4.85 5.45 2.02; C17 4.70 4.56 3.97; H18 5.27 5.38 4.43; H19 3.63 4.78 4.11; H20 4.95 3.63 4.51; C21 6.54 4.11 2.27; H22 7.14 4.90 2.76; H23 7.72 3.90 1.33; H24 6.74 3.16 2.80; Si(s) -0.05 1.67 0.03; Si(s) 2.33 -0.12 -0.11; Co(s) 4.46 0.87 0.02; Si(s) 4.62 3.17 -0.03; Co(s) 6.80 3.93 0.12"}}, "notes": ["Whatever has over nine atoms other than H is in a wider cell than the rest. Each energy is taken against its own cell's clean slab."], "run_times": ["a search for a fragment's poses with the learned potential PET-MAD (144 atoms): 1,529 s on 16 vCPUs (AMD EPYC).", "a search for a step's saddles with the learned potential PET-MAD (144 atoms): 1,614 s on 16 vCPUs (Intel Xeon).", "rev-vdW-DF2 search for a saddle and its ends in our DFT code, with the learned potential PET-MAD choosing the steps (144 atoms): 1,538 s on 16 vCPUs (AMD EPYC).", "rev-vdW-DF2 relaxation of a slab in our DFT code (120 atoms): 55 s on 16 vCPUs (AMD EPYC).", "rev-vdW-DF2 single point on a slab in our DFT code, with a search for lower electronic states, 3 runs (120 to 144 atoms): 35 to 497 s each on 16 vCPUs (AMD EPYC).", "r²SCAN+rVV10 single point on a slab in our DFT code, with a search for lower electronic states, 2 runs (120 to 144 atoms): 339 to 377 s each on 16 vCPUs (Intel Xeon).", "optB88-vdW single point on a slab in our DFT code, with a search for lower electronic states, 2 runs (120 to 144 atoms): 44 to 73 s each on 16 vCPUs (AMD EPYC, Intel Xeon).", "RPBE single point on a slab in our DFT code, with a search for lower electronic states, 2 runs (120 to 144 atoms): 34 to 92 s each on 16 vCPUs (AMD EPYC, Intel Xeon).", "searches for saddles and their ends with a learned potential, and not DFT (144 atoms): 28 s on one shared H100.", "rev-vdW-DF2 force constants of an adsorbate by finite differences in our DFT code, 4 runs (144 atoms): 1,103 to 1,244 s each on 16 vCPUs (AMD EPYC, Intel Xeon)."]}